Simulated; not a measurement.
{"formula": "GaAl3N4", "space_group": "P-43m", "property": "point defect", "of": {"defect": "Al vacancy"}, "method": {"name": "HSE06 supercell at one k-point, with the atoms held where r²SCAN left them after a search in PBEsol, and corrected for its size", "program": "VASP 6.6.1, with our DFT code for the band gap and the permittivities, and pydefect 0.10.1 for the correction", "known_error": "This sort of defect wasn't checked systematically, but donors' levels deeper than 0.1 eV were 0.3 eV from measured ones on average, and anion vacancies' 0.5 eV; it binds localised holes less deeply than our study in r²SCAN, by up to 2 eV in the widest gaps."}, "notes": ["At a charge of −1 or above, the vacancy's holes can bond the anions around it in many ways. So further starting structures brought those anions together, or moved one towards the empty site. The most promising new structures, if any, were also relaxed in r²SCAN, and count where it finds them clearly lower. A still lower one isn't ruled out.", "The remaining notes are on the crystal's structure and ground state.", "The gap in r²SCAN is typically 20 to 30% too narrow, by our tests."], "caution": "Some of these results are doubtful; see the notes after them.", "values": {"host_band_gap_eV": 4.63, "stable_charges": null, "transition_levels": [{"charges": "+3/-2", "above_valence_band_eV": null, "below_conduction_band_eV": null}, {"charges": "-2/-3", "above_valence_band_eV": 3.19, "below_conduction_band_eV": 1.44}]}, "structure": {"cell": {"a": 4.401}, "sites": [["Ga", "1a", 0, 0, 0], ["Al", "3c", 0, 0.5, 0.5], ["N", "4e", 0.2555, 0.2555, 0.2555]], "relaxed_in": "r²SCAN", "starting_structure": "a calculated one from the Open Quantum Materials Database"}, "ground_state": {"method": "r²SCAN", "program": "our DFT code", "energy_above_hull_meV_per_atom": 20, "magnetic_order": "none"}, "notes_on_the_results": {"notes": ["Charges from +3 to −3 were calculated, in a supercell of 72 atoms whose images lie 9.8 Å apart. There, at one mean-value k-point, away from Γ, VASP relaxed 36 defect structures with PBEsol, and then, with r²SCAN, the best at each charge that the defect held. A relaxation stops, often at its first step in the second functional, once it is predicted to gain under 4 meV more in the first or 8 meV in the second, and that gain is counted. One that runs out of steps may have up to 50 meV left. The size correction (after Kumagai and Oba) uses a static permittivity of 8.4.", "VASP then ran HSE06 on four of the defect's structures and on the perfect cell, with the atoms held. Those are the states that were stable in r²SCAN or might become so, and the hybrid hasn't tested any other charge. The valence-band top is the perfect cell's highest level, moved by r²SCAN's step from its k-point to the true top, and the gap of 4.6 eV is HSE06's by our DFT code.", "As the Fermi level rises through the gap, the defect's charge seems to go from +3 to −2, then −3. (+3/−2) isn't settled: at a charge of +2, its electron might trap itself in so polar a crystal, and no distortion that would trap it was calculated. The charge of +3 may not be stable at all, since the state at a charge of −1 may lie lower. The charge of −2 may not be stable at all, since the state at a charge of +1 may lie lower. (−2/−3) lies 3.19 eV above the valence-band top and 1.44 eV below the conduction-band bottom.", "Counting from the valence-band top, the study from r²SCAN's energies, in the same gap, has (+3/−2) unsettled at 1.52 eV; (−2/−3) at 3.51 eV. That study's energy at a charge of −2 isn't plain r²SCAN's, whose self-interaction tends to spread a carrier. The trapped hole's energy is taken from its orbital, as calculated in the same structure without that carrier. Not all of that study's levels are settled.", "At a charge of −3, its 4 nearest N (at first 1.89 Å away) move about 0.2 Å outwards. At a charge of −2, with one unpaired electron and 74% of the atoms' spin on one N, its 4 nearest N (at first 1.89 Å away) move about 0.2 Å outwards. At a charge of +3, one N atom nearby moves 2.0 Å, into the empty site, and then has 3 N at 1.55 Å.", "With self-interaction taken out, the study in r²SCAN traps a hole 3.51 eV from the valence-band top, at a charge of −2. Methods can differ by half an eV or more on such a carrier, even on one structure.", "These further numbers aren't settled. By HSE06's own states, at +3, −2 and −3, (+3/−2) lies 1.59 eV above the valence-band top.", "At a charge of +3 it has in effect become N on Al's site beside a vacancy of N. No barrier to that change was calculated, so a plain vacancy may persist, with other levels. Only the nearest neighbours are listed, so longer bonds may be left out.", "HSE06 often makes so wide a gap too narrow, by a few tenths of an eV or, in the widest, by over 2 eV, so levels may lie further from one edge or both than is given, and one just inside the true gap may be missed.", "The remaining notes are on the crystal's structure and ground state.", "Another structure of this formula, one from Alexandria in space group Pmn2_1, lies 18 meV per atom below the crystal."]}, "run_times": {"this_property": ["Our DFT code, r²SCAN single point (8 atoms, 5×5×5 k-mesh): 5 s on 4 vCPUs (AMD EPYC).", "Our DFT code, HSE06 single point with band energies (8 atoms, 54 k-points, bands at 1 k-point): 8 s on 16 vCPUs (AMD EPYC).", "Our DFT code, r²SCAN single point with band energies (8 atoms, 256 k-points, bands at 4 k-points): 6 s on 4 vCPUs (AMD EPYC).", "Our DFT code, r²SCAN DFPT Γ-point phonons, permittivity and Born charges with their ground state (8 atoms, 5×5×5 k-mesh, further k-points of its own for the field's response): 20 s on 4 vCPUs (AMD EPYC).", "pydefect, finite-size charge corrections, 48 runs: 2 to 4 s each on 4 vCPUs, summing to 1.8 min.", "Its runs, timed or not, include those on the perfect crystal, and the semilocal search for the defect's structures."]}}